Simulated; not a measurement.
{"formula": "RbAg3ZrS4", "space_group": "P-43m", "property": "Bader charges", "method": {"name": "r²SCAN+rVV10, with Bader's analysis of the density", "program": "our DFT code", "known_error": "In our tests on over 100 crystals, our DFT code's and VASP's mean charges of an element differed by 0.01 e in the median, and by about 0.3 e at most, in perchlorates, where our DFT code's match a calculation with all the electrons."}, "notes": ["A Bader charge is not an oxidation state: in a salt it's usually smaller, and in an alloy it also counts how the atoms share the space.", "Our own script averages the atoms' charges, and gives any maximum of the density on a bond between two like atoms of a non-metal or metalloid to those atoms.", "The remaining notes are on the crystal's structure and ground state.", "r²SCAN+rVV10 puts Cu's and Ag's filled d levels too high, so such a compound's gap is typically 0.6 to 1.1 eV too narrow, and can close."], "values": {"mean_charges_e": {"Rb": 0.84, "Ag": 0.36, "Zr": 1.99, "S": -0.97}, "mean_basin_volumes_Å3": {"Rb": 30.0, "Ag": 25.7, "Zr": 13.7, "S": 31.8}}, "structure": {"cell": {"a": 6.303}, "sites": [["Rb", "1a", 0, 0, 0], ["Ag", "3c", 0, 0.5, 0.5], ["Zr", "1b", 0.5, 0.5, 0.5], ["S", "4e", 0.2801, 0.2801, 0.2801]], "relaxed_in": "r²SCAN+rVV10", "starting_structure": "a calculated one from the Open Quantum Materials Database"}, "ground_state": {"method": "r²SCAN+rVV10", "program": "our DFT code", "energy_above_hull_meV_per_atom": 93, "magnetic_order": "none"}, "run_times": {"this_property": ["Our DFT code, r²SCAN+rVV10 single point with Bader charges (9 atoms, 256 k-points): 30 s on 4 vCPUs (Intel Xeon)."]}}